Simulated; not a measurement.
{"formula": "AgAlP2S6", "space_group": "Fdd2", "property": "point defect", "of": {"defect": "F on S's site", "site": ["S", "16b", 0.0297, 0.265, 0.6643]}, "method": {"name": "HSE06 supercell at one k-point, with the atoms held where r²SCAN left them after a search in PBEsol, and corrected for its size", "program": "VASP 6.6.1, with our DFT code for the band gap and the permittivities, and pydefect 0.10.1 for the correction"}, "notes": ["Only the nearest neighbours are listed, so longer bonds may be left out.", "The remaining notes are on the crystal's structure and ground state.", "r²SCAN puts Cu's and Ag's filled d levels too high, so such a compound's gap is typically 0.6 to 1.1 eV too narrow, and can close."], "caution": "Some of these results are doubtful; see the notes after them.", "values": {"host_band_gap_eV": 3.16, "stable_charges": [1, -1], "transition_levels": [{"charges": "+1/-1", "above_valence_band_eV": 1.42, "below_conduction_band_eV": 1.74}]}, "structure": {"cell": {"a": 7.941, "b": 10.835, "c": 20.786}, "sites": [["Ag", "8a", 0, 0, 0], ["Al", "8a", 0, 0, 0.3304], ["P", "16b", 0.1132, 0.4408, 0.671], ["S", "16b", 0.0054, 0.2762, 0.8421], ["S", "16b", 0.0205, 0.2442, 0.5043], ["S", "16b", 0.0297, 0.265, 0.6643]], "relaxed_in": "r²SCAN", "starting_structure": "a guess, made by putting other elements into another crystal's structure, and relaxing or resizing it with learned potentials"}, "ground_state": {"method": "r²SCAN", "program": "our DFT code", "energy_above_hull_meV_per_atom": 0, "magnetic_order": "none"}, "notes_on_the_results": {"notes": ["Charges from +1 to −1 were calculated, in a supercell of 60 atoms whose images lie 10.8 Å apart. There, at one mean-value k-point, away from Γ, VASP relaxed 14 defect structures with PBEsol, and then, with r²SCAN, the best at each charge that the defect held. A relaxation stops, often at its first step in the second functional, once it is predicted to gain under 4 meV more in the first or 8 meV in the second, and that gain is counted. One that runs out of steps may have up to 50 meV left. The size correction (after Kumagai and Oba) uses a static permittivity of 7.4 to 12.9 by axis. Of three sites it is on the one that is lowest at a charge of +1, by 0.13 and 0.19 eV in PBEsol. Its other charges were started only there, and on another site its levels may differ.", "VASP then ran HSE06 on four of the defect's structures and on the perfect cell, with the atoms held. Those are the states that were stable in r²SCAN or might become so, and the hybrid hasn't tested any other charge. The valence-band top is the perfect cell's highest level, moved by r²SCAN's step from its k-point to the true top, and the gap of 3.2 eV is HSE06's by our DFT code.", "As the Fermi level rises through the gap, the defect's charge goes from +1 to −1. (+1/−1) lies 1.42 eV above the valence-band top and 1.74 eV below the conduction-band bottom. It takes more than one electron at once (negative U), and there the charge 0 lies 0.40 eV higher.", "Counting from the valence-band top, the study from r²SCAN's energies, in the same gap, has (+1/−1) at 1.36 eV.", "At a charge of +1, it has 1 P at 1.59 Å, where S had 1 P at 2.02 Å, and lies 0.5 Å off the site, and one Ag atom has moved 1.4 Å away from the defect's site. At a charge of −1, it has 1 Al at 1.71 Å, where S had 1 P at 2.02 Å (of which 1 P is now 2.67 Å away), and lies 1.0 Å off the site, and one Ag atom has moved 1.2 Å away from the defect's site.", "HSE06 often makes so wide a gap too narrow, by a few tenths of an eV or, in the widest, by over 2 eV, so levels may lie further from one edge or both than is given, and one just inside the true gap may be missed.", "The remaining notes are on the crystal's structure and ground state.", "Only estimates put some other structures of this formula higher, so one may still be lower. They rest on stored DFT results in our DFT code's r²SCAN+rVV10, shifted by a fit to the scale of our DFT code's r²SCAN. Only the shift depends on structures that a learned potential relaxed."], "on_the_method": {"known_error": "Twenty donors' levels were 0.13 eV from measured ones on average, but the eight deeper than 0.1 eV were 0.3 off and the worst 1.2."}}, "run_times": {"this_property": ["Our DFT code, r²SCAN single point (20 atoms, 32 k-points): 20 s on 4 vCPUs (Intel Xeon).", "Our DFT code, HSE06 single point with band energies (20 atoms, 32 k-points, bands at 1 k-point): 3.0 min on 16 vCPUs (Intel Xeon).", "Our DFT code, r²SCAN single point with band energies (20 atoms, 63 k-points, bands at 4 k-points): 21 s on 4 vCPUs (Intel Xeon).", "Our DFT code, r²SCAN DFPT Γ-point phonons, permittivity and Born charges with their ground state (20 atoms, 32 k-points, further k-points of its own for the field's response): 69 s on 16 vCPUs (Intel Xeon).", "pydefect, finite-size charge corrections, 43 runs: 2 to 5 s each on 4 vCPUs (AMD EPYC), summing to 2.0 min.", "Its runs, timed or not, include those on the perfect crystal, and the semilocal search for the defect's structures."]}}